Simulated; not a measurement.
{"formula": "YAl3N4", "space_group": "Cm", "property": "a dopant's or impurity's charge states, levels and formation energy", "of": {"defect": "H on N's site", "site": ["N", "2a", 0.5731, 0, 0.2669]}, "series": ["Guests on N's site in YAl3N4 (Cm)", "H on N's site in different crystals"], "results": {"r²SCAN": {"method": {"name": "r²SCAN supercell at one k-point, searched from several starting structures in PBEsol, corrected for its size, and set against HSE06's band edges, with the energies of the states that are stable or nearly so from a larger supercell of 144 atoms", "program": "VASP 6.6.1 for the supercells and the alignment of the band edges, and our DFT code for the host's permittivities, gap in HSE06 and competing phases, with our own scripts for the search, the relaxations and the size correction", "known_error": "As it's run here, against 16 measured levels of s and p elements on a site (12 in Si or Ge), this method was 0.09 eV off on average, or 7% of the gap (34% at worst), where guessing mid-gap is 31% off. That passed our mark. It gave no value for 2 more. The tests of the method as it's run here weren't blind: the calculation, and our rules for which values count, were refined after results on those cases had been seen, though nothing was fitted to them. Formation energies were checked only for 8 interstitial 3d metals in Si, and were 0.43 eV (16%) from measured ones on average, and mostly too low.", "formation_energies": "They are VASP's, all lowered by 0.16 eV, which is our DFT code's difference from it on single points at a charge of +2, each with its own elements. That is because VASP's PAW files here are lighter."}, "values": {"host_band_gap_in_HSE06_eV": 3.71, "stable_charges": [2, 1, 0], "transition_levels": [{"charges": "+2/+1", "above_valence_band_eV": 2.0, "below_conduction_band_eV": 1.71}, {"charges": "+1/0", "above_valence_band_eV": 2.56, "below_conduction_band_eV": 1.15}], "formation_energy_with_fermi_level_at_valence_band_top_eV": {"+2": -4.02, "+1": -2.02, "0": 0.54, "-1": 4.48, "-2": 8.75}, "formation_energy_with_fermi_level_in_mid_gap_eV": -0.31, "growth_for_these_energies": {"favours_the_defect": "most", "chemical_potentials_from_elements_at_0_K_eV": {"H": -0.71, "N": -2.89}, "in_equilibrium_with": ["the phases into which the crystal would decompose, in its place", "H₂ gas at 1000 K and 1 bar", "solid YAl₂ from the Materials Project", "solid AlN from the Materials Project", "solid YN from the Materials Project"]}, "unpaired_electrons": {"+2": 0, "+1": 1, "0": 0}, "capture_of_a_carrier": {"charge_before": 1, "captures": "hole", "zero_phonon_line_eV": 2.0, "relaxation_energy_eV": 0.93, "mean_phonon_energy_meV": 67, "huang_rhys_factor": 13.8, "classical_barrier_to_nonradiative_capture_eV": 0.31, "emission_peak_if_radiative_eV": 1.07, "emission_width_at_300_K_eV": 0.64}}, "bader_charges": {"method": "Bader's partition of r²SCAN's density in our DFT code, on VASP's structures and spins, in units of e. They are usually much smaller than formal charges.", "by_the_cell's_charge": {"+2": {"guest": -0.79, "atom_that_it_replaces": -2.17, "nearest_neighbours": [{"element": "Y", "count": 2, "mean_charge": 1.92, "in_the_perfect_crystal": 1.93}, {"element": "Al", "count": 1, "mean_charge": 2.44, "in_the_perfect_crystal": 2.49}]}, "+1": {"guest": -0.83, "atom_that_it_replaces": -2.17, "nearest_neighbours": [{"element": "Y", "count": 2, "mean_charge": 1.84, "in_the_perfect_crystal": 1.93}, {"element": "Al", "count": 1, "mean_charge": 2.45, "in_the_perfect_crystal": 2.48}]}, "0": {"guest": -0.82, "atom_that_it_replaces": -2.17, "nearest_neighbours": [{"element": "Y", "count": 2, "mean_charge": 1.8, "in_the_perfect_crystal": 1.93}, {"element": "Al", "count": 1, "mean_charge": 2.44, "in_the_perfect_crystal": 2.48}]}}}, "second_code": {"method": "Our DFT code repeated the stable states in r²SCAN as single points on VASP's structures and spins, with its own PAW files and its own energies of the elements. It then searched each for a lower electronic state, with the spin free and the atoms held. The structures, the band edges, any change in a larger supercell and any hydrogen-like estimate are taken from the first calculation, so those aren't checked.", "levels_above_valence_band": {"(+2/+1)": {"VASP_eV": 2.0, "dft_eV": 2.02, "difference_as_percent_of_the_gap": 0.6}, "(+1/0)": {"VASP_eV": 2.56, "dft_eV": 2.57, "difference_as_percent_of_the_gap": 0.4}}, "formation_energy_from_the_elements_in_mid_gap": {"VASP_eV": 2.03, "dft_eV": 1.87, "difference_as_percent": -8.0}, "search_by_charge": {"+2": "It found no state more than 0.05 eV lower.", "+1": "It found no state more than 0.05 eV lower.", "0": "It found no state more than 0.05 eV lower."}}, "g0w0": {"method": "Our DFT code ran G₀W₀ from r²SCAN, without spin–orbit coupling, on the host's own cell, with a k-mesh of 4×3×4, and on the defect's closed shells, with the supercell's 72 sites and one k-point. A closed shell's quasiparticle gives the level with the atoms held, and our own code corrects that for the cell's size, taking its charge as a point. VASP's energy of the relaxation that follows is added where an electron leaves, and subtracted where one arrives. A level that takes several electrons at once is the mean of its steps. These levels weren't converged in the cell's size or checked against measurements, and a d or f level can depend strongly on the functional from which G₀W₀ starts.", "host's_gap_eV": 4.09, "levels": {"(+2/+1)": {"r²SCAN's_level_as_percent_of_HSE06's_gap": 54, "G₀W₀'s_level_above_its_valence_band_eV": 2.15, "as_percent_of_its_gap": 52, "steps": [{"from_charge": 2, "to_charge": 1, "G₀W₀'s_level_with_the_atoms_held_eV": 2.88, "r²SCAN's_relaxation_energy_eV": 0.85, "change_in_a_larger_supercell_eV": 0.12}]}, "(+1/0)": {"r²SCAN's_level_as_percent_of_HSE06's_gap": 69, "G₀W₀'s_level_above_its_valence_band_eV": 2.55, "as_percent_of_its_gap": 62, "steps": [{"from_charge": 0, "to_charge": 1, "G₀W₀'s_level_with_the_atoms_held_eV": 1.73, "r²SCAN's_relaxation_energy_eV": 0.83, "change_in_a_larger_supercell_eV": -0.01}]}}}}, "HSE06": {"method": {"name": "HSE06 supercell at one k-point, with the atoms relaxed from where r²SCAN left them after a search in PBEsol, and corrected for its size, with r²SCAN's changes of energy in a larger supercell of 144 atoms", "program": "Our DFT code, after the semilocal runs in VASP 6.6.1, with our own scripts for the search, the relaxations and the size correction", "known_error": "As it's run here, against 18 measured levels of s and p elements on a site (13 in Si or Ge), this method was 0.08 eV off on average, or 9% of the gap (36% at worst), and mostly too high, where guessing mid-gap is 32% off. That passed our mark. The tests of the method as it's run here weren't blind: the calculation, and our rules for which values count, were refined after results on those cases had been seen, though nothing was fitted to them."}, "values": {"host_band_gap_eV": 3.73, "stable_charges": [2, 1, 0], "transition_levels": [{"charges": "+2/+1", "above_valence_band_eV": 1.98, "below_conduction_band_eV": 1.75}, {"charges": "+1/0", "above_valence_band_eV": 2.42, "below_conduction_band_eV": 1.31}], "capture_of_a_carrier": {"charge_before": 1, "captures": "hole", "zero_phonon_line_eV": 1.98, "relaxation_energy_eV": 0.93, "mean_phonon_energy_meV": 67, "huang_rhys_factor": 13.9, "classical_barrier_to_nonradiative_capture_eV": 0.3, "emission_peak_if_radiative_eV": 1.05, "emission_width_at_300_K_eV": 0.64}}}, "DD-RSH-CAM": {"method": {"name": "DD-RSH-CAM supercell at one k-point, with the atoms relaxed from where r²SCAN left them after a search in PBEsol, and corrected for its size, with r²SCAN's changes of energy in a larger supercell of 144 atoms", "program": "Our DFT code, after the semilocal runs in VASP 6.6.1, with our own scripts for the search, the relaxations and the size correction", "known_error": "As it's run here, against 16 measured levels of s and p elements on a site (13 in Si or Ge), this method was 0.10 eV off on average, or 10% of the gap (42% at worst), and mostly too high, where guessing mid-gap is 31% off. That passed our mark. It gave no value for 2 more. The tests of the method as it's run here weren't blind: the calculation, and our rules for which values count, were refined after results on those cases had been seen, though nothing was fitted to them."}, "values": {"host_band_gap_eV": 4.26, "stable_charges": [2, 1, 0], "transition_levels": [{"charges": "+2/+1", "above_valence_band_eV": 2.46, "below_conduction_band_eV": 1.8}, {"charges": "+1/0", "above_valence_band_eV": 2.86, "below_conduction_band_eV": 1.4}], "capture_of_a_carrier": {"charge_before": 1, "captures": "hole", "zero_phonon_line_eV": 2.46, "relaxation_energy_eV": 1.01, "mean_phonon_energy_meV": 68, "huang_rhys_factor": 14.9, "classical_barrier_to_nonradiative_capture_eV": 0.52, "emission_peak_if_radiative_eV": 1.45, "emission_width_at_300_K_eV": 0.66}}}}, "agreement": "The functionals r²SCAN, HSE06 and DD-RSH-CAM agree that this defect can turn positive (a donor level), and that it is stable at a charge of +2, +1 and 0. A level counts here however deep it is, and needn't dope the crystal. Of the levels that can be compared, (+2/+1) differs most: r²SCAN, HSE06 and DD-RSH-CAM put it 54%, 53% and 58% of the way up their gaps, and differ by 5% of the gap. These results aren't independent: the hybrids start from r²SCAN's structures and spins, or from each other's, and try no other charge, and r²SCAN takes HSE06's band edges.", "formation_energy_from_the_elements_in_mid_gap": {"about": "The guest comes from its element at 0 K, and any atom that it replaces returns to its own, so no compound limits their chemical potentials. The Fermi level is in the middle of HSE06's gap, and each method has its own lowest charge there. The elements have r²SCAN's structures and magnetic orders in each method, but for weak moments and moves worth under 0.05 eV, and any change that r²SCAN found in a larger supercell is added in each. Unless it's noted otherwise, the r²SCAN and rev-vdW-DF2 values are VASP's, shifted by our DFT code's difference from it on single points in r²SCAN. The HSE06 value comes from the same code and supercells as its levels, with no dispersion forces. The rev-vdW-DF2 value comes from single points in VASP on r²SCAN's structures and spins, at each charge within 0.5 eV of the lowest in r²SCAN. HSE06's and rev-vdW-DF2's formation energies haven't been checked against measurements.", "r²SCAN": {"program": "VASP, shifted towards our DFT code", "charge": 2, "energy_eV": 1.87}, "HSE06": {"program": "our DFT code", "charge": 2, "energy_eV": 1.86, "by_charge_with_fermi_level_at_valence_band_top_eV": {"+2": -1.87, "+1": 0.12, "0": 2.54}}, "rev-vdW-DF2": {"program": "VASP, shifted towards our DFT code", "charge": 2, "energy_eV": 1.93}, "agreement": {"on_the_sign": "they agree", "spread_eV": 0.07, "spread_as_percent_of_the_mean_size": 4}}, "explaining_quantities": {"about": "These are for the first supercell, and the charges that came out stable, except those whose energy is only an estimate. Each functional relaxes from the last one's structure, and stops once it's predicted to gain under 8 meV more (16 in r²SCAN, after its first step), so distances may be a few hundredths of an Å off its own minimum, or still the last one's. One k-point can split bonds that should be equal, by as much as 6% for a soft centre in a narrow gap, and so a splitting of that size doesn't show a real distortion. A guest's move off its site may be false too. Orbitals are Kohn–Sham ones at the supercell's one k-point, which misses the band edges, and count from that functional's own valence-band top with no correction for the cell's charge, so they aren't transition levels. The nearest atoms needn't all be bonded.", "host_band_edges_on_r²SCAN's_structure_with_the_mean_potentials_aligned": {"r²SCAN": {"valence_band_top_eV": 0.0, "conduction_band_bottom_eV": 2.99}, "HSE06": {"valence_band_top_eV": -0.67, "conduction_band_bottom_eV": 3.04}}, "host_static_permittivity_in_r²SCAN_principal_values": [9.7, 9.8, 11.6], "r²SCAN": {"moments_and_shares": "within VASP's atomic spheres", "nearest_atoms_of_the_replaced_atom_Å": {"Al": [1.85, 1.86], "Y": [2.13, 2.13]}, "by_charge": {"+2": {"nearest_atoms_Å": {"Al": [1.81, 2.48], "Y": [2.08, 2.09]}, "guest_off_its_site_Å": 0.25, "largest_move_of_a_host_atom_Å": 0.52, "the_cell's_moment_μB": 0, "highest_filled_orbital": {"eV": -0.14, "percent_on_the_guest": 0}, "lowest_empty_orbital": {"eV": 2.37, "percent_on_the_guest": 1}}, "+1": {"nearest_atoms_Å": {"Al": [1.71, 2.37], "Y": [2.08, 2.11]}, "guest_off_its_site_Å": 0.49, "largest_move_of_a_host_atom_Å": 0.34, "the_cell's_moment_μB": 1, "moment_on_the_guest_μB": 0.0, "highest_filled_orbital": {"eV": 1.12, "percent_on_the_guest": 2}, "lowest_empty_orbital": {"eV": 2.55, "percent_on_the_guest": 1}}, "0": {"nearest_atoms_Å": {"Al": [1.69], "Y": [2.07, 2.08], "N": [2.48]}, "guest_off_its_site_Å": 1.44, "largest_move_of_a_host_atom_Å": 0.28, "the_cell's_moment_μB": 0, "highest_filled_orbital": {"eV": 1.53, "percent_on_the_guest": 1}, "lowest_empty_orbital": {"eV": 3.51, "percent_on_the_guest": 1}}}}, "HSE06": {"moments_and_shares": "Hirshfeld's and Voronoi's, in our DFT code", "nearest_atoms_of_the_replaced_atom_Å": {"Al": [1.85, 1.86], "Y": [2.12, 2.12]}, "by_charge": {"+2": {"nearest_atoms_Å": {"Al": [1.79, 2.53], "Y": [2.1, 2.1]}, "guest_off_its_site_Å": 0.27, "largest_move_of_a_host_atom_Å": 0.55, "the_cell's_moment_μB": 0, "highest_filled_orbital": {"eV": -0.15, "percent_on_the_guest": 0}, "lowest_empty_orbital": {"eV": 3.22, "percent_on_the_guest": 20}}, "+1": {"nearest_atoms_Å": {"Al": [1.72, 2.42], "Y": [2.08, 2.09]}, "guest_off_its_site_Å": 0.49, "largest_move_of_a_host_atom_Å": 0.35, "the_cell's_moment_μB": 1, "moment_on_the_guest_μB": 0.04, "highest_filled_orbital": {"eV": 1.51, "percent_on_the_guest": 14}, "lowest_empty_orbital": {"eV": 3.37, "percent_on_the_guest": 14}}, "0": {"nearest_atoms_Å": {"Al": [1.71], "Y": [2.07, 2.07], "N": [2.49]}, "guest_off_its_site_Å": 1.42, "largest_move_of_a_host_atom_Å": 0.3, "the_cell's_moment_μB": 0, "highest_filled_orbital": {"eV": 1.76, "percent_on_the_guest": 7}, "lowest_empty_orbital": {"eV": 4.3, "percent_on_the_guest": 8}}}}, "DD-RSH-CAM": {"moments_and_shares": "Hirshfeld's and Voronoi's, in our DFT code", "nearest_atoms_of_the_replaced_atom_Å": {"Al": [1.85, 1.86], "Y": [2.12, 2.12]}, "by_charge": {"+2": {"nearest_atoms_Å": {"Al": [1.78, 2.63], "Y": [2.1, 2.11]}, "guest_off_its_site_Å": 0.3, "largest_move_of_a_host_atom_Å": 0.58, "the_cell's_moment_μB": 0, "highest_filled_orbital": {"eV": -0.15, "percent_on_the_guest": 0}, "lowest_empty_orbital": {"eV": 4.0, "percent_on_the_guest": 20}}, "+1": {"nearest_atoms_Å": {"Al": [1.72, 2.43], "Y": [2.08, 2.09]}, "guest_off_its_site_Å": 0.5, "largest_move_of_a_host_atom_Å": 0.35, "the_cell's_moment_μB": 1, "moment_on_the_guest_μB": 0.04, "highest_filled_orbital": {"eV": 1.66, "percent_on_the_guest": 14}, "lowest_empty_orbital": {"eV": 4.07, "percent_on_the_guest": 14}}, "0": {"nearest_atoms_Å": {"Al": [1.7], "Y": [2.07, 2.08], "N": [2.49]}, "guest_off_its_site_Å": 1.38, "largest_move_of_a_host_atom_Å": 0.32, "the_cell's_moment_μB": 0, "highest_filled_orbital": {"eV": 1.95, "percent_on_the_guest": 7}, "lowest_empty_orbital": {"eV": 5.01, "percent_on_the_guest": 7}}}}}, "structure": {"host": {"relaxed_in": "r²SCAN", "relaxed_by": "our DFT code", "cell": {"a": 11.845, "b": 3.271, "c": 5.736, "beta": 118.34}, "sites": [["Y", "2a", 0, 0, 0], ["Al", "2a", 0.2359, 0, 0.8852], ["Al", "2a", 0.4979, 0, 0.4855], ["Al", "2a", 0.7508, 0, 0.414], ["N", "2a", 0.053, 0, 0.6809], ["N", "2a", 0.3036, 0, 0.2896], ["N", "2a", 0.5731, 0, 0.2669], ["N", "2a", 0.7878, 0, 0.784]], "starting_structure": "an ordered model of a disordered alloy, made by putting other elements into a structure from the Materials Project or the Crystallography Open Database and relaxing it with the learned potential PET-OMat"}, "defect_in_r²SCAN": {"supercell_vectors_Å": [[0.0, -9.812, 0.0], [9.133, 0.0, 5.029], [-8.634, -4.906, 5.067]], "the_16_nearest_atoms_from_the_guest_by_charge_Å": {"+2": [["Al", -1.5, 0.0, 1.0], ["Y", 0.03, -1.53, -1.41], ["Y", 0.03, 1.55, -1.41], ["Al", 2.36, 0.0, 0.76], ["N", -1.16, -1.61, 1.85], ["N", -1.16, 1.62, 1.85], ["N", 1.38, 0.0, 2.37], ["N", -3.11, 0.0, -0.08], ["N", 0.17, -3.23, -0.22], ["N", 0.18, 3.25, -0.22], ["N", 2.84, -1.64, -0.07], ["N", 2.84, 1.64, -0.07], ["Al", 0.46, -1.63, 2.91], ["Al", 0.46, 1.64, 2.91], ["Al", -2.81, 0.0, -2.12], ["N", -1.86, -1.62, -2.57]], "+1": [["Al", 1.57, 0.01, 0.7], ["Y", -0.62, -1.48, -1.32], ["Y", -0.61, 1.52, -1.33], ["Al", -2.19, 0.01, 0.9], ["N", 0.77, 0.01, 2.44], ["N", 2.24, -1.65, -0.02], ["N", 2.24, 1.66, -0.02], ["N", -1.79, -1.58, 1.84], ["N", -1.79, 1.59, 1.83], ["N", -0.47, -3.24, -0.19], ["N", -0.47, 3.26, -0.18], ["Al", -0.18, -1.61, 2.93], ["Al", -0.18, 1.62, 2.93], ["N", 0.81, -1.63, -3.02], ["N", 0.81, 1.63, -3.02], ["Al", 1.24, -3.28, 0.58]], "0": [["Al", 0.78, 0.0, 1.5], ["Y", -1.35, 1.51, -0.43], ["Y", -1.36, -1.52, -0.43], ["N", 1.55, 1.69, 0.94], ["N", 1.55, -1.69, 0.94], ["Al", 1.73, -1.64, -1.13], ["Al", 1.73, 1.64, -1.13], ["N", 0.09, -1.65, -2.13], ["N", 0.09, 1.65, -2.13], ["N", 2.62, 0.0, -1.63], ["Al", 0.01, 0.0, -3.12], ["N", -0.02, 0.0, 3.26], ["Al", -2.81, 0.01, 1.78], ["N", -1.19, 3.24, 0.77], ["N", -1.19, -3.24, 0.77], ["Al", 0.53, 3.29, 1.53]]}}}, "notes": {"on all the methods": ["Charges from +2 to −2 were calculated, in a supercell of 72 atoms whose images lie 9.8 Å apart. There, at one mean-value k-point, away from Γ, VASP relaxed 121 defect structures with PBEsol, and then, with r²SCAN, the best at each charge that the defect held. A relaxation stops, often at its first step in the second functional, once it is predicted to gain under 4 meV more in the first or 8 meV in the second (16 after its first step), and that gain is counted. One that runs out of steps may have up to 50 meV left. The size correction (after Kumagai and Oba) uses a static permittivity of 9.7 to 11.6 by axis. Of the structures in PBEsol, 32 began from random distortions on the reported site, at charges of +2, +1, 0 and −1. Where PBEsol left other forms near the best there, the lowest few were relaxed in r²SCAN too. Last, six in PBEsol began from the best structure of a nearby charge. That stage found no clearly lower state that is counted. Each of three sites of N had its own search through the charges. The numbers here are for the site N3, on which the defect costs least in r²SCAN, to within 0.05 eV, at a charge of 0. Of the four sites that N has, only three were calculated.", "The levels on the other sites are only for information, and are from r²SCAN's energies in the first supercell, counted from HSE06's valence-band top. On N2 it costs 0.28 eV more in mid-gap, and has (+2/+1) at 2.85 eV; (+1/0) at 2.95 eV. On N1 it costs 1.01 eV more in mid-gap, and has (+2/+1) at 2.18 eV; (+1/0) at 2.58 eV; (0/−1) at 3.23 eV.", "Only the nearest neighbours are listed, so longer bonds may be left out.", "An element's sites are numbered in the order in which the structure lists them.", "Every value leaves out spin–orbit coupling, which in r²SCAN hardly changes the host's gap.", "The host was relaxed with its symmetry kept. On a coarser k-mesh that both codes took, VASP's gap with the supercell's PAW files differs from our DFT code's in HSE06 by −0.021 eV (−0.6%), and in DD-RSH-CAM by −0.032 eV (−0.8%).", "DD-RSH-CAM's share of exact exchange comes from the electronic permittivity in r²SCAN, and wasn't made self-consistent. Fitted to the screening in the random-phase approximation on r²SCAN's bands, its inverse range is 1.39 Å⁻¹.", "The search can still miss a lower structure. In 91 settled defects of a random sample, twelve further random starting structures at each charge that they held lowered the least energy at some Fermi level by over 0.1 eV in 11, in r²SCAN's first supercell. The median of those falls was 0.4 eV (17% of the gap), and the largest 1.9 eV. Counting unstable charges too, 27 of 424 states fell by over 0.1 eV. This record's values include no such further random structures.", "To scale any error here, 0.1 eV is 2.7% of this crystal's gap in HSE06. The tests and other runs of ours that the methods' notes cite mostly used earlier builds of the programs."], "on r²SCAN": ["Aligned by the mean electrostatic potential, HSE06's valence-band top lies 0.67 eV below r²SCAN's, and its conduction-band bottom 0.05 eV above r²SCAN's, whose gap is 2.99 eV with the supercell's settings. Unless it is said below, a deep level stays put while those edges move, so its depth changes by that edge's shift.", "With r²SCAN, VASP also relaxed the states that are stable or nearly so in a larger supercell, of 144 atoms whose images lie 12.4 Å apart, and corrected them likewise. That changed their energies by −0.14 eV at +2, −0.02 eV at +1, −0.03 eV at 0 and −0.01 eV at −1. The results include those changes, while the structures and the relaxation that follows a capture are the first cell's. Any other charge takes the change of the nearest one that was repeated. Counting from the valence-band top, the first cell alone gave (+2/+1) at 1.88 eV; (+1/0) at 2.57 eV. A still larger cell might move (+2/+1) and the formation energy by up to as much again, either way.", "No negative state was found to be stable in the gap (though the crossing (0/−1) lies only 0.23 eV inside the conduction band).", "At a charge of +2, it has 1 Al at 1.81 Å and 2 Y at 2.09 Å, where N had 2 Al at 1.85 Å and 2 Y at 2.12 Å (of which 1 Al is now 2.48 Å away). At a charge of +1, with one unpaired electron and 75% of the atoms' spin on two Y, one N and one Al, it has 1 Al at 1.71 Å and 2 Y at 2.08 to 2.11 Å, where N had 2 Al at 1.85 Å and 2 Y at 2.12 Å (of which 1 Al is now 2.37 Å away), and lies 0.5 Å off the site. At a charge of 0, it has 1 Al at 1.69 Å and 2 Y at 2.08 Å, where N had 2 Al at 1.85 Å and 2 Y at 2.12 Å (of which 1 Al is now 3.33 Å away), and lies 1.4 Å off the site.", "At a charge of −2 it or the atoms near it can rearrange, but the best such structure that was found misses being stable by 0.79 eV where it comes nearest: it has 3 Al at 1.95 to 2.16 Å and 2 Y at 2.18 Å, where N had 2 Al at 1.85 Å and 2 Y at 2.12 Å (of which 1 Al is now 3.81 Å away), and lies 2.0 Å off the site.", "These energies put the crystal 276 meV per atom above its competing phases of other formulas, so it is taken as level with them, which narrows the chemical potentials' range or fixes them.", "At a charge of +1 the defect can capture a hole from the valence-band top, which frees 2.00 eV. The atoms then move, by 2.1 amu^½ Å in mass-weighted distance, and give 0.93 eV to phonons, so the emission peaks at 1.07 eV. Of that relaxation, 0.24 eV is the correction for the cell's size, mostly for the ions' polarisation beyond it. The motion and its forces are only those within the cell. By the forces that set off that motion, the phonons' mean energy is 67 meV, and so the Huang–Rhys factor is 14. That makes the band 0.59 eV wide at half its height in the cold, and 0.64 eV at 300 K. The two states' parabolas cross 0.31 eV up, which is the classical barrier to capture without light. Any error in HSE06's gap passes into these energies. Stiff modes rule the phonons' mean energy, so the Huang–Rhys factor is a lower bound. The hole is taken from its band's edge, though by this method it first traps itself in this crystal, by perhaps 0.18 eV, which would lower the zero-phonon line by as much. In our tests of an earlier version of this method in GaN, emission peaks were 0.15 to 0.9 eV too low, or 4 to 26% of its gap.", "H₂ and N₂ are taken as no richer than at 1000 K and 1 bar, and all else is at 0 K. With the Fermi level less than 2.02 eV above the valence-band top its energy is below zero, so it would form until it had pushed the Fermi level back. No growth is in equilibrium with so unstable a crystal. ", "HSE06 often makes so wide a gap too narrow, by a few tenths of an eV or, in the widest, by over 2 eV, so levels may lie further from one edge or both than is given, and one just inside the true gap may be missed. The edges' error also passes into the formation energies of charged states, and of those with a shallow or localised carrier.", "The chemical potentials rest on energies at 0 K in r²SCAN, by our DFT code, of the elements, the host and any competing phases, each relaxed within its symmetry and searched for lower magnetic states in small cells. Those phases were picked from lists of known and predicted crystals by earlier calculations and learned potentials' estimates, so one may have been missed. Unmeasured cells that seem to be only the host with a little of the guest weren't counted."], "on HSE06": ["Our DFT code then relaxed the perfect cell and five of the defect's structures in HSE06, on the same lattice. The perfect cell's atoms moved by up to 0.01 Å, which gained 0.02 eV, and the defect's structures were given the same moves beforehand. The valence-band top and the gap of 3.73 eV are HSE06's by our DFT code for the crystal's own cell, whose atoms were relaxed likewise, but on a k-mesh and with its symmetry kept. That widened the gap by 0.02 eV.", "At each structure's end our DFT code searched for a lower electronic state, with the net spin free. The atoms were held in that search, so it can miss a state that is lower only once they have moved. For the states that count it found none more than 0.03 eV lower.", "With r²SCAN, VASP also relaxed the states that are stable or nearly so in a larger supercell, of 144 atoms whose images lie 12.4 Å apart, and corrected them likewise. That changed their energies by −0.14 eV at +2, −0.02 eV at +1, −0.03 eV at 0 and −0.01 eV at −1. HSE06 wasn't run in that cell, and its energies at those charges are given the same changes. A still larger cell might move a level by up to as much again, either way. Any other charge takes the change of the nearest one that was repeated.", "As the Fermi level rises through the gap, the defect's charge goes from +2 to +1, then 0. (+2/+1) lies 1.98 eV above the valence-band top and 1.75 eV below the conduction-band bottom. (+1/0) lies 2.42 eV above the valence-band top and 1.31 eV below the conduction-band bottom. No negative state was found to be stable in the gap (though the crossing (0/−1) lies only 0.20 eV inside the conduction band).", "Counting from the valence-band top, the study from r²SCAN's energies, in HSE06's gap of 3.71 eV on r²SCAN's structure, has (+2/+1) at 2.00 eV; (+1/0) at 2.56 eV.", "At a charge of +2, it has 1 Al at 1.79 Å and 2 Y at 2.10 Å, where N had 2 Al at 1.86 Å and 2 Y at 2.12 Å (of which 1 Al is now 2.53 Å away), and lies 0.3 Å off the site. At a charge of +1, with one unpaired electron and 58% of the atoms' spin on one Al and two Y, it has 1 Al at 1.72 Å and 2 Y at 2.08 Å, where N had 2 Al at 1.86 Å and 2 Y at 2.12 Å (of which 1 Al is now 2.42 Å away), and lies 0.5 Å off the site. At a charge of 0, it has 1 Al at 1.71 Å and 2 Y at 2.07 Å, where N had 2 Al at 1.86 Å and 2 Y at 2.12 Å (of which 1 Al is now 3.30 Å away), and lies 1.4 Å off the site.", "At a charge of −2 it can rearrange, but the best such structure that was found misses being stable by 0.66 eV where it comes nearest: it has 3 Al at 1.97 to 2.18 Å and 2 Y at 2.15 Å, where N had 2 Al at 1.86 Å and 2 Y at 2.12 Å (of which 1 Al is now 3.77 Å away), and lies 2.0 Å off the site.", "The defect's own relaxation in HSE06 gained 0.03 eV at +2, 0.02 eV at +1, 0.01 eV at 0, 0.01 eV at −1 and 0.01 eV at −2.", "At a charge of +1 the defect can capture a hole from the valence-band top, which frees 1.98 eV. The atoms then move, by 2.1 amu^½ Å in mass-weighted distance, and give 0.93 eV to phonons, so the emission peaks at 1.05 eV. Of that relaxation, 0.18 eV is the correction for the cell's size, mostly for the ions' polarisation beyond it. The motion and its forces are only those within the cell. By the forces that set off that motion, the phonons' mean energy is 67 meV, and so the Huang–Rhys factor is 14. That makes the band 0.59 eV wide at half its height in the cold, and 0.64 eV at 300 K. The two states' parabolas cross 0.30 eV up, which is the classical barrier to capture without light. Any error in HSE06's gap passes into these energies. Stiff modes rule the phonons' mean energy, so the Huang–Rhys factor is a lower bound. This hybrid's light, as it's calculated here, wasn't checked against measurement.", "HSE06 often makes so wide a gap too narrow, by a few tenths of an eV or, in the widest, by over 2 eV, so levels may lie further from one edge or both than is given, and one just inside the true gap may be missed."], "on DD-RSH-CAM": ["Our DFT code then relaxed the perfect cell and five of the defect's structures in DD-RSH-CAM, on the same lattice. The perfect cell's atoms moved by up to 0.01 Å, which gained 0.03 eV, and the defect's structures were given the same moves beforehand. The valence-band top and the gap of 4.26 eV are DD-RSH-CAM's by our DFT code for the crystal's own cell, whose atoms were relaxed likewise, but on a k-mesh and with its symmetry kept. That widened the gap by 0.04 eV. DD-RSH-CAM's share of exact exchange falls from 100% at short range to 20% at long range, which is the inverse of the crystal's electronic permittivity, and is half way between at 0.3 Å.", "At each structure's end our DFT code searched for a lower electronic state, with the net spin free. The atoms were held in that search, so it can miss a state that is lower only once they have moved. For the states that count it found none more than 0.03 eV lower.", "With r²SCAN, VASP also relaxed the states that are stable or nearly so in a larger supercell, of 144 atoms whose images lie 12.4 Å apart, and corrected them likewise. That changed their energies by −0.14 eV at +2, −0.02 eV at +1, −0.03 eV at 0 and −0.01 eV at −1. DD-RSH-CAM wasn't run in that cell, and its energies at those charges are given the same changes. A still larger cell might move a level by up to as much again, either way. Any other charge takes the change of the nearest one that was repeated.", "As the Fermi level rises through the gap, the defect's charge goes from +2 to +1, then 0. (+2/+1) lies 2.46 eV above the valence-band top and 1.80 eV below the conduction-band bottom. (+1/0) lies 2.86 eV above the valence-band top and 1.40 eV below the conduction-band bottom. No negative state was found to be stable in the gap (though the crossing (0/−1) lies only 0.16 eV inside the conduction band).", "Counting from the valence-band top, the study from r²SCAN's energies, in HSE06's gap of 3.7 eV, has (+2/+1) at 2.00 eV; (+1/0) at 2.56 eV. That puts (+2/+1) 1.71 eV and (+1/0) 1.15 eV below HSE06's conduction-band bottom.", "At a charge of +2, it has 1 Al at 1.78 Å and 2 Y at 2.10 Å, where N had 2 Al at 1.85 Å and 2 Y at 2.12 Å (of which 1 Al is now 2.63 Å away), and lies 0.3 Å off the site. At a charge of +1, with one unpaired electron and 66% of the atoms' spin on one Al, two Y and one N, it has 1 Al at 1.72 Å and 2 Y at 2.09 Å, where N had 2 Al at 1.85 Å and 2 Y at 2.12 Å (of which 1 Al is now 2.43 Å away), and lies 0.5 Å off the site. At a charge of 0, it has 1 Al at 1.70 Å and 2 Y at 2.08 Å, where N had 2 Al at 1.85 Å and 2 Y at 2.12 Å (of which 1 Al is now 3.27 Å away), and lies 1.4 Å off the site.", "At a charge of −2 it can rearrange, but the best such structure that was found misses being stable by 0.59 eV where it comes nearest: it has 3 Al at 1.97 to 2.19 Å and 2 Y at 2.15 Å, where N had 2 Al at 1.85 Å and 2 Y at 2.12 Å (of which 1 Al is now 3.78 Å away), and lies 2.0 Å off the site.", "The defect's own relaxation in DD-RSH-CAM gained 0.05 eV at +2, 0.04 eV at +1, 0.02 eV at 0, 0.01 eV at −1 and 0.01 eV at −2.", "At a charge of +1 the defect can capture a hole from the valence-band top, which frees 2.46 eV. The atoms then move, by 2.2 amu^½ Å in mass-weighted distance, and give 1.01 eV to phonons, so the emission peaks at 1.45 eV. Of that relaxation, 0.20 eV is the correction for the cell's size, mostly for the ions' polarisation beyond it. The motion and its forces are only those within the cell. By the forces that set off that motion, the phonons' mean energy is 68 meV, and so the Huang–Rhys factor is 15. That makes the band 0.62 eV wide at half its height in the cold, and 0.66 eV at 300 K. The two states' parabolas cross 0.52 eV up, which is the classical barrier to capture without light. Any error in DD-RSH-CAM's gap passes into these energies. Stiff modes rule the phonons' mean energy, so the Huang–Rhys factor is a lower bound. This hybrid's light, as it's calculated here, wasn't checked against measurement."]}, "run_times": ["HSE06 single point, with a search for lower states, in our DFT code, 2 runs (72 atoms): 171 to 175 s each on 8 vCPUs (AMD EPYC, Intel Xeon).", "HSE06 relaxation, with a search for lower states, in our DFT code, 6 runs (72 atoms): 117 to 1,459 s each on 8 vCPUs (AMD EPYC, Intel Xeon).", "HSE06 band edges of the host in our DFT code (8 atoms): 15 s on 16 vCPUs (AMD EPYC).", "HSE06 relaxation of the host's own cell in our DFT code (8 atoms): 34 s on 8 vCPUs (AMD EPYC).", "HSE06 band edges of the host in our DFT code (8 atoms): 35 s on 8 vCPUs (Intel Xeon).", "DD-RSH-CAM single point, with a search for lower states, in our DFT code, 2 runs (72 atoms): 244 to 261 s each on 8 vCPUs (AMD EPYC, Intel Xeon).", "DD-RSH-CAM relaxation, with a search for lower states, in our DFT code, 6 runs (72 atoms): 179 to 1,084 s each on 8 vCPUs (AMD EPYC, Intel Xeon).", "DD-RSH-CAM band edges of the host in our DFT code (8 atoms): 25 s on 16 vCPUs (AMD EPYC).", "DD-RSH-CAM relaxation of the host's own cell in our DFT code (8 atoms): 42 s on 8 vCPUs (AMD EPYC).", "DD-RSH-CAM band edges of the host in our DFT code (8 atoms): 39 s on 8 vCPUs (AMD EPYC).", "HSE06 single point of a reference in our DFT code, 2 runs (2 atoms): 5 to 8 s each on 8 vCPUs (AMD EPYC).", "r²SCAN single point, with a search for lower states, in our DFT code, 4 runs (72 atoms): 29 to 103 s each on 8 vCPUs (AMD EPYC, Intel Xeon).", "r²SCAN single point of a reference in our DFT code, 2 runs (2 atoms): 3 to 4 s each on 8 vCPUs (AMD EPYC).", "G₀W₀ of the host in our DFT code (8 atoms): 34 s on 16 vCPUs (Intel Xeon).", "G₀W₀ of a doped supercell in our DFT code, 2 runs (72 atoms): 86 to 202 s each on 16 vCPUs (Intel Xeon)."]}